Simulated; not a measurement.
{"formula": "Eu4AsS3", "space_group": "I4/mmm", "property": "relaxed structure and formation energy", "method": {"name": "r²SCAN+rVV10", "program": "dft"}, "notes": ["A learned potential took the relaxation's first steps, and DFT finished it. No distortion of lower symmetry was looked for, except any that an order of spins or orbitals brings, so the crystal may be unstable against one.", "The hull is built from a list of measured and predicted phases of these elements, in the same method. Most of those were relaxed by a learned potential and then loosely by DFT, which in a few left the potential's cell as it was.", "The states at the Fermi level are averaged over about 0.1 eV.", "A label such as Eu1 counts that element's sites, in the structure's order.", "Our list of phases has no other structure of this formula, so none was compared.", "r²SCAN can make the volume of a compound of divalent Eu 5% too small."], "caution": "Some of these results are doubtful; see the notes after them.", "values": {"formation_energy_eV_per_atom": -2.246, "energy_above_hull_meV_per_atom": 0, "cohesive_energy_eV_per_atom": 4.98, "band_gap_eV": 0.0, "states_at_fermi_level_per_eV_per_atom": 1.12, "unenhanced_sommerfeld_coefficient_mJ_per_K2_per_mol_of_atoms": 2.64, "density_g_per_cm3": 6.33, "volume_Å3_per_atom": 25.53, "magnetic_order": "ferromagnetic", "kind_of_order_is_decided_in_this_method": true, "net_moment_μB_per_formula_unit": 27.0, "dimensions_of_bonding": 3, "is_polar": false, "nearest_neighbours_Å": {"Eu–S": 2.92, "Eu–As": 2.95}, "neighbours": {"Eu1": "4 S (2 at 2.94 and 2 at 2.95 Å) and 2 As at 2.95 Å [EuS₄As₂ octahedron]", "Eu2": "5 S (1 at 2.92 and 4 at 2.95 Å) and 1 As at 2.97 Å [EuS₅As octahedron]", "As": "6 Eu (4 at 2.95 and 2 at 2.97 Å)", "S1": "6 Eu (2 at 2.92 and 4 at 2.95 Å)", "S2": "6 Eu (2 at 2.94 and 4 at 2.95 Å)"}, "lowest_mixture_of_other_formulas": [{"formula": "Eu3AsS2", "space_group": "Immm", "share_of_atoms": 0.75, "formation_energy_eV_per_atom": -2.152, "structure_is_by_analogy": true}, {"formula": "EuS", "space_group": "Fm-3m", "share_of_atoms": 0.25, "formation_energy_eV_per_atom": -2.493, "structure_is_from": "the Materials Project"}], "energy_above_that_mixture_meV_per_atom": -9}, "structure": {"cell": {"a": 5.891, "c": 11.771}, "sites": [["Eu", "4c", 0, 0.5, 0], ["Eu", "4e", 0, 0, 0.252], ["As", "2a", 0, 0, 0], ["S", "2b", 0, 0, 0.5], ["S", "4d", 0, 0.5, 0.25]], "relaxed_in": "r²SCAN+rVV10", "before_relaxation": {"source": "a guess, made by putting other elements into another crystal's structure, and relaxing or resizing it with learned potentials", "space_group": "I4/mmm", "cell": {"a": 5.929, "c": 11.875}, "sites": [["Eu", "4c", 0, 0.5, 0], ["Eu", "4e", 0, 0, 0.2529], ["As", "2a", 0, 0, 0], ["S", "2b", 0, 0, 0.5], ["S", "4d", 0, 0.5, 0.25]]}}, "notes_on_the_results": {"notes": ["Through its 2 As and 4 S, Eu1 shares edges with 12 Eu, and corners with 6 Eu (Eu–S/As–Eu 180°). Through its 1 As and 5 S, Eu2 shares edges with 12 Eu, and corners with 6 Eu (Eu–S/As–Eu 179 to 180°).", "The formation energy is relative to distorted bcc Eu (antiferromagnetic in r²SCAN+rVV10), grey As and orthorhombic S₈.", "The relaxed crystal is itself among the listed phases, one built by analogy with a form of Y₄AsSe₃.", "It has no gap, as the valence and conduction bands overlap, by at least 0.63 eV. r²SCAN puts europium's filled 4f states too high, which often closes a gap, and then makes its magnetic order unreliable. In that functional the crystal's electrons nearly fill whole bands, so the real one may well be a semiconductor.", "r²SCAN+rVV10 can choose the wrong magnetic order in a metal."], "on_the_method": {"known_error": "On compounds with a large volume per atom in our tests, it missed measured formation enthalpies by 0.06 eV per atom and volumes by 1.7% on average. Its competing phases and elements may have used any of our builds. Put on one zero, their energies agreed within 0.13 meV per atom in nine of ten, but about one magnetic run in fifty ended in another state."}}, "run_times": {"relaxation_and_ground_state": ["The learned potential PET-OMat, first guess at the structure, which DFT may not use (8 atoms): 8 s on 4 vCPUs (AMD EPYC).", "r²SCAN+rVV10 single point, 4 runs (8 atoms, spin-polarised): from 15 s (75 k-points) to 23 s (245 k-points, light settings) on 4 vCPUs (Intel Xeon), summing to 81 s.", "r²SCAN+rVV10 single point, 11 runs (spin-polarised): from 10 s (8 atoms, 432 k-points, light settings) to 2.1 min (32 atoms, 108 k-points) on 16 vCPUs (Intel Xeon), summing to 9.4 min.", "r²SCAN+rVV10 relaxation, 4 runs (spin-polarised): from 14 s (8 atoms, 200 k-points, 4 steps) to 1.8 min (32 atoms, 48 k-points, 5 steps) on 16 vCPUs (Intel Xeon), summing to 3.5 min.", "r²SCAN+rVV10 single point, 5 runs (spin-polarised, light settings): from 32 s (8 atoms, 245 k-points) to 3.0 min (16 atoms, 128 k-points) on 16 vCPUs (Intel Xeon), summing to 8.4 min.", "r²SCAN+rVV10 single point with band energies, 2 runs (8 atoms, 432 k-points, spin-polarised): 12 s (bands at 6 k-points) and 22 s (bands at 105 k-points) on 16 vCPUs (Intel Xeon).", "Together these used 5.9 vCPU-hours."]}}